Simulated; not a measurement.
{"formula": "MoMnPt6", "space_group": "P4/mmm", "property": "plasma frequency and Fermi velocity", "method": {"name": "r²SCAN", "program": "The DFT code and BoltzTraP2 26.3.1", "known_error": "In our tests on 28 metals, its plasma frequencies missed the measured ones by 13% in the median and were mostly too high, most of all in the magnets Fe and FeSn, at 1.7 and 2.6 times the measured."}, "notes": ["BoltzTraP2 interpolated the bands from 168 irreducible k-points. The sums over the Fermi surface are at 300 K, without spin–orbit coupling. The plasma frequency is Drude's, unscreened. All electrons are taken to have one mean free path λ, which isn't calculated. Correlations that make electrons heavier are left out.", "These are the figures of the magnetic order that is given, and can change much with that order.", "The remaining notes are on the crystal's structure and ground state.", "r²SCAN can give a metal moments that are too large, or that the real one lacks, and can choose the wrong order."], "values": {"plasma_frequency_eV": 3.65, "rms_fermi_velocity_1e5_m_per_s": 3.8, "resistivity_times_mean_free_path_1e-16_ohm_m2": 15.3, "lowest_plasma_frequency_eV": 2.72, "highest_plasma_frequency_eV": 4.03, "resistivity_times_mean_free_path_along_best_axis_1e-16_ohm_m2": 12.8, "resistivity_times_mean_free_path_along_worst_axis_1e-16_ohm_m2": 25.0, "spin_polarisation_of_current_percent": 30}, "structure": {"cell": {"a": 3.932, "c": 7.842}, "sites": [["Mo", "1a", 0, 0, 0], ["Mn", "1b", 0, 0, 0.5], ["Pt", "1c", 0.5, 0.5, 0], ["Pt", "1d", 0.5, 0.5, 0.5], ["Pt", "4i", 0, 0.5, 0.2456]], "relaxed_in": "r²SCAN", "starting_structure": "a calculated one, made by putting other elements into a structure from the Materials Project or the Crystallography Open Database and relaxing it with the learned potential PET-OMat"}, "ground_state": {"method": "r²SCAN", "program": "dft", "energy_above_hull_meV_per_atom": 14, "magnetic_order": "ferromagnetic"}, "notes_on_the_results": {"notes": ["The plasma frequency is 4.03 eV in the ab plane and 2.72 along c, with a root mean square of 3.65.", "The resistivity times λ is 12.8 × 10⁻¹⁶ Ω m² in the ab plane and 25.0 along c, with a harmonic mean of 15.3.", "The mean plasma frequency is 2.94 eV for the majority spin and 2.16 eV for the minority spin, which add in squares. In these sums the two spins have 0.33 and 0.20 states per eV and atom, with root-mean-square velocities of 3.88 and 3.65 × 10⁵ m/s. With one relaxation time, the current's spin polarisation is 30%, in favour of the majority spin."]}, "run_times": {"this_property": ["r²SCAN single point with band energies, 3 runs (8 atoms, 800 k-points, spin-polarised): from 15 s (bands at 72 k-points) to 27 s (bands at 320 k-points) on 16 vCPUs (AMD EPYC), summing to 60 s.", "BoltzTraP2, band interpolation and Boltzmann transport, 2 runs (8 atoms): 8 s (18 bands, 72 irreducible k-points) and 8 s (17 bands, 168 irreducible k-points) on 4 vCPUs (AMD EPYC).", "Together these used 17 vCPU-minutes."]}}